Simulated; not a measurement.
{"formula": "Ca2Cu2Al3", "space_group": "C2/m", "property": "surface energy and work function", "of": {"face": "(2 0 -1)", "termination": "half a plane of Ca, with Al at 1.85 Å beneath it as cut"}, "method": {"name": "r²SCAN on a slab", "program": "dft", "known_error": "In our r²SCAN tests, work functions were 0.2 eV too low on average and up to 0.7 (37 faces of 16 crystals), and five elements' mean surface energies within 21% of measurement; compounds' are untested."}, "notes": ["The surface stress is rough: in our test on one face of a metal, it went from 0.8 to 1.9 N/m with the mesh and the thickness.", "The cut leaves half of one plane on each side, and a face that ends in a whole plane can have very different values.", "The slab is bare and stoichiometric. A learned potential (PET-OMat) chose its cut and starting positions, from which r²SCAN relaxed it. A reconstruction may have been missed, and no other thickness was tried."], "structure": {"cell": {"a": 10.71, "b": 4.137, "c": 7.231, "beta": 121.03}, "sites": [["Ca", "4i", 0.3623, 0, 0.2297], ["Cu", "4i", 0.3735, 0, 0.7982], ["Al", "2a", 0, 0, 0], ["Al", "4i", 0.1491, 0, 0.4351]], "relaxed_in": "r²SCAN", "starting_structure": "a calculated one from the Alexandria database", "slab": {"atoms": 21, "thickness_A": 15.5, "surface_cell": {"a": 4.14, "b": 6.73, "gamma": 72.1}}}, "values": {"surface_energy_J_per_m2": 0.97, "work_function_eV": 2.35, "tensile_surface_stress_averaged_over_directions_N_per_m": 1.0, "outer_atoms_move_out_from_slab_middle_A": {"Ca": -0.2}}, "ground_state": {"method": "r²SCAN", "program": "dft", "energy_above_hull_meV_per_atom": 16, "magnetic_order": "none"}, "notes_on_the_results": {"notes": ["The cut breaks 30.2 Ca–Al (3.35 to 3.43 Å), 15.1 Ca–Cu (2.94 to 3.18 Å) and 11.3 Ca–Ca (3.48 to 3.59 Å) bonds per nm², for the two new faces together.", "Another cut of this face gives 1.05 J/m², as the mean of its two sides.", "Another cut of this face gives 0.98 J/m²."]}, "run_times": {"this_property": ["The learned potential PET-OMat, first guess at the structure, which DFT may not use (7 atoms): 9 s on 4 vCPUs (Intel Xeon).", "The learned potential PET-OMat, screening and relaxations of candidate slabs, 3 runs (at most 112 atoms): from 48 s (1 face) to 3.2 min (14 faces) on 16 vCPUs (AMD EPYC), summing to 4.8 min.", "r²SCAN relaxation in a fixed cell, 6 runs (cell with vacuum): from 20 s (21 atoms, 81 k-points, 4 steps) to 2.7 min (42 atoms, 27 k-points, 5 steps) on 16 vCPUs, summing to 6.5 min.", "r²SCAN single point, 11 runs: from 23 s (7 atoms, 2,156 k-points) to 86 s (21 atoms, 196 k-points, cell with vacuum) on 16 vCPUs, summing to 9.2 min.", "Together these used 5.4 vCPU-hours.", "These runs were for 6 cuts of its faces together."]}}